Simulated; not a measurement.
{"formula": "MoNiPdPt", "space_group": "P4mm", "property": "optical response and colour of a metal", "method": {"name": "r²SCAN", "program": "dft", "known_error": "In our tests on 21 metals, its reflectance near 633 nm missed the measured one by 4 percentage points in the median, but by 19 to 28 in copper, TiN and AuAl₂, and in an earlier test by 38 in VN."}, "notes": ["The spectrum is that of independent particles, without local fields or spin–orbit coupling. The free electrons' damping isn't calculated, but taken as 0.1 eV. The transitions between bands are smeared by 0.1 eV, and their lifetimes, which would smooth peaks and dips, are left out.", "A reflectance is a flat surface's at normal incidence, and the colour is that of its mirror reflection in daylight. They and ε are means over polarisations. The film is free-standing and has that mean ε, and the sunlight is AM1.5G. The sphere is far smaller than the wavelength, and a value for a range is a mean over photon energy.", "The lowest plasmon is taken as the first energy at which ε₁ rises through zero with an ε₂ under 2, or under 5 if that zero is sharp. The strongest peak of energy loss can lie far higher. Over 8 eV ε₁ often grazes zero, so the plasmon can be many eV wide, and another zero could have counted. Its energy hasn't been tested against measurement."], "values": {"unscreened_plasma_energy_of_free_electrons_eV": 6.21, "least_unscreened_plasma_energy_over_polarisations_eV": 4.73, "polarisation_of_plasmon_and_onset": "across c", "lowest_plasmon_eV": 20.89, "interband_onset_eV": null, "reflectance_percent": {"450 nm": 66, "550 nm": 65, "633 nm": 65, "650 nm": 66}, "permittivity_at_633_nm": {"ε1": -8.7, "ε2": 28}, "interband_ε2": {"0.5 eV": 82, "0.75 eV": 84, "1 eV": 78, "1.25 eV": 44, "1.5 eV": 34, "2 eV": 28, "3 eV": 19, "5 eV": 7.1}, "plasmonic_quality_−ε1/ε2_at_633_nm": 0.31, "colour_CIELAB": {"L*": 85, "a*": -1, "b*": -1, "C*": 1}, "sunlight_absorbed_by_an_opaque_piece_percent": 29, "daylight_through_a_10_nm_film_percent": 13, "width_of_hyperbolic_range_eV": 0.0, "absorption_of_a_small_sphere_in_water_um2_per_um3": {"400 to 700 nm": 9.7, "700 to 1350 nm": 3.0}, "mean_interband_ε2_from_800_to_2500_nm": 63}, "structure": {"cell": {"a": 2.729, "c": 7.505}, "sites": [["Mo", "1a", 0, 0, 0], ["Ni", "1b", 0.5, 0.5, 0.2228], ["Pd", "1a", 0, 0, 0.4604], ["Pt", "1b", 0.5, 0.5, 0.7385]], "relaxed_in": "r²SCAN", "starting_structure": "a calculated one from the Alexandria database"}, "ground_state": {"method": "r²SCAN", "program": "dft", "energy_above_hull_meV_per_atom": 71, "magnetic_order": "none"}, "notes_on_the_results": {"notes": ["The free electrons' plasma energy is 6.21 eV (6.8 across c and 4.7 along c). The plasmon is given for light polarised across c, where the crystal conducts best. That polarisation's ε₁ first rises through zero at 9.05 eV, but with an ε₂ of 2.7 that is too damped to count as a plasmon. With such a loss a zero counts only if its width is under a fifth of its energy, and this one's width is 5.20 eV. The lowest zero that is sharp, or has little loss, is the plasmon at 20.89 eV.", "For light polarised across c, the ε₂ of the transitions between bands is already over 1 at 0.3 eV, the lowest energy that is looked at, so no onset is given. A clear window, in which it stays under 1 just above the plasmon, is looked for only where the plasmon lies under 5 eV.", "At 633 nm, depending on the polarisation, it reflects 68% across c and 60% along c, a contrast of 8 points.", "The absorption of a small sphere of it in water has no strong, clear peak between 0.5 and 5 eV, but rises to 71 μm² per μm³ by 5 eV. The sphere's plasmon needs ε₁ near −3.5 and a small ε₂.", "From 2.03 eV to 2.15 eV, ε₁ is negative for one polarisation and positive for another. But to count as hyperbolic it has to be larger in size than ε₂ in both, and no such range is 0.05 eV wide. Within that stretch it comes nearest at 2.08 eV, where ε is −9.9 + 28i across c and 0.35 + 30i along c."]}, "run_times": {"this_property": ["r²SCAN single point with independent-particle optics (4 atoms, 968 k-points, 484-point k-mesh for the optics, 75 bands, k·p interpolation between the k-points): 1.8 min on 4 vCPUs (Intel Xeon)."]}}